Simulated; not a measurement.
{"formula": "IrSi", "space_group": "Pnma", "property": "relaxed structure and ground state", "method": {"name": "rVV10", "program": "VASP 6.6.1", "in_general": "The crystal is relaxed with density functional theory in VASP, a plane-wave PAW code, using rVV10, a nonlocal van der Waals functional, with spin. DFT starts from a learned potential's guess (PET-MAD or PET-OMat) where that lies near the starting structure, and from the starting structure too where the guess goes far. A few collinear magnetic orders are tried wherever a moment survives, and the relaxation keeps the starting symmetry unless such an order lowers it. All this is at 0 K, for perfectly ordered crystals, without zero-point energy, spin–orbit coupling or a Hubbard U. VASP gives the energies, forces and stresses, and our own optimiser moves the atoms and the cell, with the stress corrected for the finite cutoff."}, "structure": {"cell": {"a": 5.611, "b": 3.335, "c": 6.333}, "sites": [["Ir", "4c", 0.0014, 0.25, 0.2053], ["Si", "4c", 0.1817, 0.25, 0.5647]], "relaxed_in": "rVV10", "starting_structure": "a measured one from the Crystallography Open Database", "before_relaxation": {"space_group": "Pnma", "cell": {"a": 5.558, "b": 3.211, "c": 6.273}, "sites": [["Ir", "4c", 0.005, 0.25, 0.2], ["Si", "4c", 0.19, 0.25, 0.57]]}}, "values": {"volume_Å3_per_atom": 14.81, "density_g_per_cm3": 12.35, "formation_energy_eV_per_atom": -0.571, "band_gap_eV": 0.0, "magnetic_order": "none"}, "measured": ["Measured at an unlisted temperature: a = 5.558 Å, b = 3.211 Å and c = 6.273 Å (Korst et al., Journal of Physical Chemistry 61, 1541, 1957; COD 1527672). The relaxed volume is 5.9% larger. In the measured cell, the relaxed fractional coordinates put every atom within 0.06 Å of its measured place."], "notes_on_the_results": {"notes": ["Relaxed IrSi: space group Pnma, 8 atoms in the primitive cell, 14.81 Å³ per atom, 12.35 g/cm³", "Neighbours: Ir has 6 Si at 2.44 to 2.60 Å and 4 Ir (2 at 2.86 and 2 at 3.09 Å). Si has 6 Ir at 2.44 to 2.60 Å and 2 Si at 2.76 Å.", "Formation energy: −0.571 eV per atom, from fcc Ir (space group Fm-3m) and Si (space group Fd-3m).", "Magnetism: no moments. No lower state came from starting with parallel spins.", "Band gap (rVV10): none, so it is a metal. The density of states at the Fermi level, averaged over about 0.1 eV, is 0.46 per eV per atom."]}, "run_times": {"this_calculation": ["VASP, rVV10 single point, 4 runs (8 atoms): from 27 s (224 k-points, light settings) to 75 s (400 k-points) on 16 vCPUs (AMD EPYC), summing to 3.2 min.", "The learned potential PET-OMat, finite-difference Hessian to precondition DFT's relaxation, 2 runs (8 atoms): 10 s each on 4 vCPUs (Intel Xeon).", "VASP, rVV10 relaxation, 2 runs (8 atoms): 4.1 min (400 k-points, 3 steps) and 4.4 min (168 k-points, 7 steps) on 16 vCPUs.", "VASP, rVV10 single point with band energies (8 atoms, 400 k-points, bands at 184 k-points): 84 s on 16 vCPUs (AMD EPYC).", "Together these used 3.5 vCPU-hours."]}}